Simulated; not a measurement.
{"formula": "Sr3Fe2Cu2As4", "space_group": "P2/c", "property": "relaxed structure and formation energy", "method": {"name": "r²SCAN", "program": "dft", "known_error": "On magnetic metals in our tests, it missed measured formation enthalpies by 0.08 eV per atom and volumes by 2% on average. Its competing phases and elements may have used any of our builds. Put on one zero, their energies agreed within 0.13 meV per atom in nine of ten, but about one magnetic run in fifty ended in another state."}, "notes": ["A learned potential took the relaxation's first steps, and DFT finished it. No distortion of lower symmetry was looked for, except any that an order of spins or orbitals brings, so the crystal may be unstable against one.", "The hull is built from a list of measured and predicted phases of these elements, in the same method. Most of those were relaxed by a learned potential and then loosely by DFT, which in a few left the potential's cell as it was.", "In our tests the cohesive energies of 22 transition metals missed by 0.4 eV per atom on average, and a compound carries its elements' errors in proportion.", "The states at the Fermi level are averaged over about 0.1 eV.", "A label such as Sr1 counts that element's sites, in the structure's order.", "Our list of phases has no other structure of this formula, so none was compared.", "r²SCAN puts the magnetic metals Cr, Fe and Co too low in energy beside many of their compounds, so one that has been made can seem unstable, most of all where that element is among its competing phases. In our tests, the formation energies of CoSb, Co₂P, Zr₂Co, HfCo₂, FeGe, FeSi and Cr₃Si lay about 0.1 to 0.2 eV per atom above measured ones, but those of Pt's alloys with Cr or Fe (CrPt₃, FePt, FePt₃ and Fe₃Pt) lay about as far below.", "r²SCAN can give a metal moments that are too large, or that the real one lacks, and can choose the wrong order."], "values": {"formation_energy_eV_per_atom": -0.764, "energy_above_hull_meV_per_atom": 43, "cohesive_energy_eV_per_atom": 3.85, "band_gap_eV": 0.0, "states_at_fermi_level_per_eV_per_atom": 0.17, "unenhanced_sommerfeld_coefficient_mJ_per_K2_per_mol_of_atoms": 0.4, "density_g_per_cm3": 5.53, "volume_Å3_per_atom": 21.87, "magnetic_order": "antiferromagnetic", "kind_of_order_is_decided_in_this_method": true, "net_moment_μB_per_formula_unit": 0.0, "dimensions_of_bonding": 3, "is_polar": false, "nearest_neighbours_Å": {"Cu–As": 2.41, "Fe–As": 2.42, "Sr–As": 3.09}, "neighbours": {"Sr1": "6 As at 3.24 Å and 6 Cu (4 at 3.25 and 2 at 3.26 Å) [SrAs₆ octahedron, angles 80 to 100°]", "Sr2": "6 As at 3.09 to 3.29 Å and 3 Cu (1 at 3.22, 1 at 3.25 and 1 at 3.27 Å) [SrAs₆ octahedron, angles 79 to 100°]", "Fe": "4 As (1 at 2.42, 2 at 2.55 and 1 at 2.59 Å) and 3 Fe (1 at 2.69, 1 at 2.83 and 1 at 3.07 Å) [FeAs₄ tetrahedron, angles 104 to 115°]", "Cu": "3 As at 2.41 Å [CuAs₃ trigonal plane]", "As1": "3 Cu at 2.41 Å and 6 Sr (4 at 3.24, 1 at 3.26 and 1 at 3.29 Å)", "As2": "4 Fe (1 at 2.42, 2 at 2.55 and 1 at 2.59 Å) and 3 Sr (1 at 3.09, 1 at 3.11 and 1 at 3.15 Å)"}, "shortest_distances_of_other_pairs_Å": {"Sr–Fe": 3.67}, "lowest_mixture_of_other_formulas": [{"formula": "SrCuAs", "space_group": "P6_3/mmc", "share_of_atoms": 0.545, "formation_energy_eV_per_atom": -0.944, "structure_is_from": "the Materials Project"}, {"formula": "SrFe2As2", "space_group": "I4/mmm", "share_of_atoms": 0.455, "formation_energy_eV_per_atom": -0.642, "structure_is_from": "the Materials Project"}], "energy_above_that_mixture_meV_per_atom": 43}, "structure": {"cell": {"a": 15.961, "b": 4.175, "c": 7.222, "beta": 90.86}, "sites": [["Sr", "2e", 0, 0.2499, 0.25], ["Sr", "4g", 0.2736, 0.2408, 0.259], ["Fe", "4g", 0.4518, 0.2296, 0.596], ["Cu", "4g", 0.1372, 0.2508, 0.9211], ["As", "4g", 0.1357, 0.2504, 0.5878], ["As", "4g", 0.3976, 0.2697, 0.9313]], "relaxed_in": "r²SCAN", "before_relaxation": {"source": "a calculated one from the Alexandria database", "space_group": "P-3m1", "cell": {"a": 4.155, "c": 15.954}, "sites": [["Sr", "1a", 0, 0, 0], ["Sr", "2c", 0, 0, 0.2778], ["Fe", "2d", "1/3", "2/3", 0.452], ["Cu", "2d", "1/3", "2/3", 0.8599], ["As", "2d", "1/3", "2/3", 0.1375], ["As", "2d", "1/3", "2/3", 0.5964]]}}, "notes_on_the_results": {"notes": ["The crystal's relaxation began in space group P-3m1 with 11 atoms in the primitive cell, and didn't keep that symmetry.", "Through its 6 As, Sr1 shares faces with 2 Sr, edges with 6 Sr and 6 Cu, and corners with 12 Sr (Sr–As–Sr 136 to 137°) and 6 Cu. Through its 6 As, Sr2 shares a face with 1 Sr, edges with 6 Sr, 3 Fe and 3 Cu, and corners with 6 Sr (Sr–As–Sr 136 to 137°), 6 Fe and 3 Cu. Through its 4 As, Fe shares edges with 3 Sr and 3 Fe, and corners with 6 Sr and 6 Fe (Fe–As–Fe 106 to 112°). Through its 3 As, Cu shares edges with 6 Sr, and corners with 6 Sr and 6 Cu (Cu–As–Cu 120°).", "The formation energy is relative to fcc Sr (ferromagnetic in r²SCAN, unlike the real metal; the moments lower that metal by about 8 meV per Sr atom), ferromagnetic bcc Fe, fcc Cu and black As (not its usual form).", "It has no gap, as the valence and conduction bands overlap, by at least 0.32 eV."]}, "run_times": {"relaxation_and_ground_state": ["The learned potential PET-OMat, first guess at the structure, which DFT may not use (11 atoms): 7 s on 4 vCPUs (Intel Xeon).", "r²SCAN single point, 3 runs (11 atoms): from 16 s (225 k-points, light settings) to 29 s (225 k-points, spin-polarised, light settings) on 4 vCPUs (Intel Xeon), summing to 67 s.", "r²SCAN single point, 13 runs (spin-polarised): from 11 s (11 atoms, 288 k-points, light settings) to 1.9 min (44 atoms, 144 k-points) on 16 vCPUs, summing to 9.3 min.", "r²SCAN relaxation, 4 runs (spin-polarised): from 18 s (11 atoms, 225 k-points, 6 steps) to 84 s (44 atoms, 48 k-points, 7 steps) on 16 vCPUs (AMD EPYC), summing to 3.8 min.", "r²SCAN single point (11 atoms, 225 k-points, spin-polarised, light settings): 2.0 min on 4 vCPUs (Intel Xeon).", "r²SCAN single point (22 atoms, 144 k-points, spin-polarised, light settings): 17 s on 16 vCPUs (AMD EPYC).", "r²SCAN relaxation (11 atoms, 225 k-points, spin-polarised, 6 steps): 98 s on 16 vCPUs (AMD EPYC).", "r²SCAN single point with band energies, 2 runs (44 atoms, 144 k-points, spin-polarised): 3.4 min (bands at 35 k-points) and 4.6 min (bands at 104 k-points) on 16 vCPUs (AMD EPYC).", "Together these used 6.4 vCPU-hours."]}}